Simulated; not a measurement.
{"formula": "K3Pr2ErTe6", "space_group": "C2/m", "property": "Bader charges", "method": {"name": "r²SCAN+rVV10, with Bader's analysis of the density", "program": "our DFT code", "known_error": "In our tests on ten compounds of lanthanides with 4f in the core, our DFT code's charge on the lanthanide was 0.03 to 0.08 e higher than VASP's, and no other element's differed by more."}, "notes": ["A Bader charge is not an oxidation state: in a salt it's usually smaller, and in an alloy it also counts how the atoms share the space.", "Our own script averages the atoms' charges, and gives any maximum of the density on a bond between two like atoms of a non-metal or metalloid to those atoms.", "The values leave out spin–orbit coupling.", "The remaining notes are on the crystal's structure and ground state.", "Pr and Er are calculated as trivalent, with their 4f electrons held in the core, so those moments and levels are left out. Their PAW files are pslibrary's, regenerated with an added f projector that was set by agreement with VASP.", "The gap in r²SCAN+rVV10 is typically 20 to 30% too narrow, by our tests.", "With spin–orbit coupling a gap in r²SCAN+rVV10 is usually too narrow, so it needn't be nearer the real one than the gap without.", "The ground state's values with spin–orbit coupling are our DFT code's without it, plus the changes that VASP finds in r²SCAN, since our DFT code can't add it with our PAW files that hold 4f electrons in the core."], "caution": "The crystal's structure or ground state is in some doubt; see the notes after the results.", "structure": {"cell": {"a": 7.884, "b": 13.657, "c": 8.525, "beta": 107.99}, "sites": [["K", "2a", 0, 0, 0], ["K", "4g", 0, 0.3296, 0], ["Pr", "4h", 0, 0.1661, 0.5], ["Er", "2d", 0, 0.5, 0.5], ["Te", "4i", 0.2508, 0, 0.7172], ["Te", "8j", 0.2329, 0.3389, 0.7159]], "relaxed_in": "r²SCAN+rVV10", "starting_structure": "a calculated one from the Alexandria database"}, "values": {"mean_charges_e": {"K": 0.79, "Pr": 1.79, "Er": 1.82, "Te": -1.3}, "mean_basin_volumes_Å3": {"K": 22.3, "Pr": 22.2, "Er": 17.3, "Te": 51.3}}, "ground_state": {"method": "r²SCAN+rVV10", "program": "our DFT code", "energy_above_hull_meV_per_atom": 5, "magnetic_order_without_4f_moments": "none"}, "notes_on_the_results": {"notes": ["The remaining notes are on the crystal's structure and ground state.", "The ground state's band edges weren't searched for again with spin–orbit coupling, so its gap with that may be too wide."]}, "run_times": {"this_property": ["Our DFT code, r²SCAN+rVV10 single point with Bader charges (12 atoms, 100 k-points): 35 s on 16 vCPUs (Intel Xeon)."]}}